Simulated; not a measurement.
{"formula": "CaTi2O4", "space_group": "I4_1/a", "property": "a calculation that gave no result", "of": {"calculation": "magnetocrystalline anisotropy", "settings": {"functional": "r2SCAN", "self-consistent": false}}, "method": {"name": "magnetocrystalline anisotropy, for the crystal as relaxed in r²SCAN+U (U = 1.4 eV on Ti)", "program": "dft"}, "notes": ["The remaining notes are on the crystal's structure and ground state.", "r²SCAN+U can choose the wrong magnetic order, or give one to a crystal that really has none.", "A U can give moments to a compound with one d electron that really has none, as it does the metal SrVO₃, and VO₂, whose ions really pair.", "With a U, an order of the d orbitals can distort a crystal far more than it really does."], "structure": {"origin_choice": 2, "cell": {"a": 6.241, "c": 9.089}, "sites": [["Ca", "4a", 0, 0.25, 0.125], ["Ti", "8d", 0, 0, 0.5], ["O", "16f", 0.0133, 0.0343, 0.7319]], "relaxed_in": "r²SCAN+U (U = 1.4 eV on Ti)", "starting_structure": "a calculated one from the Open Quantum Materials Database"}, "ground_state": {"method": "r²SCAN+U", "program": "dft", "energy_above_hull_meV_per_atom": 72, "magnetic_order": "antiferromagnetic"}, "notes_on_the_results": {"notes": ["The anisotropy is not settled, since the spins' response to spin–orbit coupling could not be solved in second variation. Self-consistent runs, which don't need that response, weren't made.", "The remaining notes are on the crystal's structure and ground state.", "The crystal's relaxation began in space group Fd-3m with 14 atoms in the primitive cell, and didn't keep that symmetry.", "The crystal lies 72 meV per atom above another structure of this formula, a measured one (COD 1008153) in space group Cmcm."]}, "run_times": {"this_calculation": ["r²SCAN single point with force-theorem magnetic anisotropy, stopped by an error (28 atoms, 32 k-points, spin-polarised): 58 s on 16 vCPUs (AMD EPYC).", "r²SCAN single point (28 atoms, 32 k-points, spin-polarised): 50 s on 4 vCPUs (AMD EPYC).", "r²SCAN single point (28 atoms, 54 k-points, spin-polarised): 31 s on 16 vCPUs (AMD EPYC).", "pymatgen, Ewald sums of magnetic dipoles: 1 s on 4 vCPUs (AMD EPYC).", "Together these used 27 vCPU-minutes."]}}